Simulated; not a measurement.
{"formula": "AgTeO4", "space_group": "Pca2_1", "property": "band gap and magnetic moments under pressure", "method": {"name": "r²SCAN, from cells of slightly less and more volume with the shape and atoms relaxed, at 0 K", "program": "dft", "known_error": "In our tests of r²SCAN on nine mostly stiff crystals without moments, the gap's dE/d ln V was on average 1.0 eV from the measured one and its dE/dP 7 meV per GPa, though a soft crystal's error per GPa can be many times that, and those tests say nothing of a magnet's slopes."}, "notes": ["The slopes leave out spin–orbit coupling, which can change them.", "The remaining notes are on the crystal's structure and ground state.", "r²SCAN can choose the wrong magnetic order, or give one to a crystal that really has none."], "caution": "The crystal's structure or ground state is in some doubt; see the notes after the results.", "structure": {"cell": {"a": 5.428, "b": 4.854, "c": 11.11}, "sites": [["Ag", "4a", 0.2282, 0.2458, 0], ["Te", "4a", 0.0889, 0.7508, 0.2442], ["O", "4a", 0.0513, 0.6088, 0.0851], ["O", "4a", 0.091, 0.8886, 0.4041], ["O", "4a", 0.1219, 0.9471, 0.6869], ["O", "4a", 0.2104, 0.4443, 0.7963]], "relaxed_in": "r²SCAN", "starting_structure": "a guess, made by putting other elements into another crystal's structure, and relaxing or resizing it with learned potentials"}, "values": {"gap_slope_with_pressure_meV_per_GPa": 11.8, "gap_slope_with_log_volume_eV": -1.21, "least_direct_gap_slope_with_log_volume_eV": -1.22, "log_moment_slope_with_log_volume": 0.03, "hydrostatic_bulk_modulus_GPa": 102}, "ground_state": {"method": "r²SCAN", "program": "dft", "energy_above_hull_meV_per_atom": 15, "band_gap_eV": 0.3, "band_gap_with_spin_orbit_eV": 0.25, "magnetic_order": "antiferromagnetic"}, "notes_on_the_results": {"notes": ["With 1% less and more volume (steps of 0.01 in ln V), and the shape and atoms relaxed, in the same magnetic order, the pressure changes by +1.06 and −0.99 GPa, which is a bulk modulus of 102 GPa. Each 1% of volume changes a by 0.34%, b by 0.27% and c by 0.39%.", "The r²SCAN gap changes by +12 meV when squeezed and by −12 meV when stretched, so dE/d ln V is −1.21 eV and dE/dP is 11.8 meV per GPa.", "The least direct gap changes by +12 meV when squeezed and by −12 meV when stretched, so its dE/d ln V is −1.22 eV and its dE/dP is 12.0 meV per GPa.", "The integral of the spin density's size, which is 0.11 μB per atom, changes by +0.03% when squeezed and by +0.09% when stretched, so d ln m/d ln V is 0.03.", "The remaining notes are on the crystal's structure and ground state.", "The crystal's relaxation began in space group P2_1/c with 24 atoms in the primitive cell, and didn't keep that symmetry.", "The crystal lies 15 meV per atom above another structure of this formula, one built by analogy with a form of AgNpO₄, in space group P2_1/c.", "Without a U, the gap in r²SCAN of a compound with moments on an open d shell can be several times too narrow."]}, "run_times": {"this_property": ["r²SCAN relaxation in a fixed cell, 7 runs (48 atoms, 72 k-points, spin-polarised): from 87 s (1 step) to 4.8 min (5 steps) on 16 vCPUs (AMD EPYC), summing to 21 min.", "r²SCAN single point, 3 runs (24 atoms, 128 k-points, spin-polarised): 33 to 36 s each on 16 vCPUs (AMD EPYC), summing to 1.7 min.", "r²SCAN single point with band energies, 3 runs (24 atoms, 128 k-points, spin-polarised): from 58 s (bands at 128 k-points) to 83 s (bands at 152 k-points) on 16 vCPUs (AMD EPYC), summing to 3.5 min.", "Together these used 7.1 vCPU-hours."]}}